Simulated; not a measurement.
{"formula": "Sc4IrBi2", "space_group": "I4/mcm", "property": "band gap", "method": {"name": "HSE06, without phonons or spin–orbit coupling", "program": "dft", "known_error": "In our tests HSE06 closed several narrow gaps, of up to 0.3 eV, and an optical one of 0.75 eV. A zero can also be false where the real crystal has a lower symmetry."}, "caution": "The crystal's structure or ground state is in some doubt; see the notes after the results.", "values": {"band_gap_eV": 0.0, "sizes_of_the_largest_moments_within_atomic_spheres_μB": {"Sc": 0.13}}, "structure": {"cell": {"a": 11.081, "c": 5.585}, "sites": [["Sc", "16k", 0.0798, 0.1974, 0], ["Ir", "4a", 0, 0, 0.25], ["Bi", "8h", 0.1441, 0.6441, 0]], "relaxed_in": "r²SCAN", "starting_structure": "a guess, made by putting other elements into another crystal's structure, and relaxing or resizing it with learned potentials"}, "ground_state": {"method": "r²SCAN", "program": "dft", "energy_above_hull_meV_per_atom": 0, "band_gap_eV": 0.0, "band_gap_with_spin_orbit_eV": 0.0, "magnetic_order": "ferromagnetic", "kind_of_order_is_decided_in_this_method": false}, "notes_on_the_results": {"notes": ["It isn't counted as a half-metal in HSE06: the majority spin has a gap of 0.87 eV, but the Fermi level lies at or beyond its lower edge.", "The remaining notes are on the crystal's structure and ground state.", "DFT often gives a metal weak moments that the real one lacks, so this one's may not be real.", "Spin–orbit coupling takes the ground state's density of states at the Fermi level from 0.33 to 0.58 per eV per atom. So large a change may come from a sharp peak, and is then unreliable."]}, "run_times": {"this_property": ["HSE06 single point with band energies (14 atoms, 45 k-points, bands at 10 k-points, spin-polarised): 1.9 min on 16 vCPUs (AMD EPYC)."]}}